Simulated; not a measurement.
{"formula": "Sr2Pt6AlB", "space_group": "R-3m", "property": "relaxed structure and formation energy", "method": {"name": "r²SCAN", "program": "our DFT code", "known_error": "On alloys and other crystals with few anions or none in our tests, it missed measured formation enthalpies by 0.05 eV per atom and volumes by 1.5% on average. Its competing phases and elements may have used any of our builds. Put on one zero, their energies agreed within 0.13 meV per atom in nine of ten, but about one magnetic run in fifty ended in another state."}, "notes": ["A learned potential took the relaxation's first steps, and DFT finished it. No distortion of lower symmetry was looked for, except any that an order of spins or orbitals brings, so the crystal may be unstable against one.", "The values with spin–orbit coupling rest on a further run, with no atom moved. All the others leave it out. In our tests on six compounds, our DFT code and VASP differed by 0.01 eV per atom on average in the coupling's effect on the formation energy.", "The hull is built from a list of measured and predicted phases of these elements, in the same method. Most of those were relaxed by a learned potential and then loosely by DFT, which in a few left the potential's cell as it was.", "In our tests the cohesive energies of 22 transition metals missed by 0.4 eV per atom on average, and a compound carries its elements' errors in proportion.", "The states at the Fermi level are averaged over about 0.1 eV.", "Our list of phases has no other structure of this formula, so none was compared."], "values": {"formation_energy_eV_per_atom": -0.832, "energy_above_hull_meV_per_atom": 72, "cohesive_energy_eV_per_atom": 5.58, "band_gap_eV": 0.0, "states_at_fermi_level_per_eV_per_atom": 0.32, "unenhanced_sommerfeld_coefficient_mJ_per_K2_per_mol_of_atoms": 0.75, "density_g_per_cm3": 12.44, "volume_Å3_per_atom": 18.48, "magnetic_order": "none", "formation_energy_with_spin_orbit_eV_per_atom": -0.791, "band_gap_with_spin_orbit_eV": 0.0, "states_at_fermi_level_with_spin_orbit_per_eV_per_atom": 0.35, "dimensions_of_bonding": 3, "is_polar": false, "nearest_neighbours_Å": {"Pt–B": 2.12, "Pt–Al": 2.55, "Sr–Pt": 3.12}, "neighbours": {"Sr": "12 Pt (6 at 3.12, 3 at 3.41 and 3 at 3.76 Å), 3 Al at 3.47 Å and 3 Sr at 3.79 Å", "Pt": "1 B at 2.12 Å, 1 Al at 2.55 Å, 6 Pt (2 at 2.72, 2 at 2.90 and 2 at 3.10 Å) and 4 Sr (2 at 3.12, 1 at 3.41 and 1 at 3.76 Å)", "Al": "6 Pt at 2.55 Å and 6 Sr at 3.47 Å [icosahedron]", "B": "6 Pt at 2.12 Å [BPt₆ octahedron, angles 86 to 94°]"}, "lowest_mixture_of_other_formulas": [{"formula": "Sr3Pt7B2", "space_group": "R-3m", "share_of_atoms": 0.6, "formation_energy_eV_per_atom": -0.859, "structure_is_from": "OQMD"}, {"formula": "Pt5Al3", "space_group": "Pbam", "share_of_atoms": 0.2, "formation_energy_eV_per_atom": -0.96, "structure_is_from": "the Materials Project"}, {"formula": "SrPt2", "space_group": "Fd-3m", "share_of_atoms": 0.15, "formation_energy_eV_per_atom": -0.946, "structure_is_from": "the Materials Project"}, {"formula": "PtAl", "space_group": "P2_13", "share_of_atoms": 0.05, "formation_energy_eV_per_atom": -1.11, "structure_is_from": "the Materials Project"}], "energy_above_that_mixture_meV_per_atom": 72}, "structure": {"cell": {"a": 5.813, "c": 18.937}, "sites": [["Sr", "6c", 0, 0, 0.2867], ["Pt", "18h", 0.1558, 0.8442, 0.1064], ["Al", "3a", 0, 0, 0], ["B", "3b", 0, 0, 0.5]], "relaxed_in": "r²SCAN", "before_relaxation": {"source": "a calculated one from the Alexandria database", "space_group": "R-3m", "cell": {"a": 5.854, "c": 19.125}, "sites": [["Sr", "6c", 0, 0, 0.2866], ["Pt", "18h", 0.1562, 0.8438, 0.1062], ["Al", "3a", 0, 0, 0], ["B", "3b", 0, 0, 0.5]]}}, "notes_on_the_results": {"notes": ["The formation energy is relative to fcc Sr (ferromagnetic in r²SCAN, unlike the real metal; the moments lower that metal by about 8 meV per Sr atom), fcc Pt, fcc Al and α-rhombohedral B.", "No lower state came from starting with parallel spins."]}, "run_times": {"relaxation_and_ground_state": ["The learned potential PET-MAD, first guess at the structure, which DFT may not use (10 atoms): 10 s on 4 vCPUs (AMD EPYC).", "Our DFT code, r²SCAN single point, 5 runs (10 atoms): from 15 s (4×4×4 k-mesh, spin-polarised) to 26 s (675 k-points) on 4 vCPUs (Intel Xeon), summing to 1.7 min.", "Our DFT code, r²SCAN relaxation (10 atoms, 200 k-points, 6 steps): 10 s on 16 vCPUs (AMD EPYC).", "Our DFT code, r²SCAN single point with band energies (10 atoms, 245 k-points, bands at 154 k-points): 7 s on 16 vCPUs (AMD EPYC).", "Our DFT code, r²SCAN single point with density of states (10 atoms, 100 k-points, 800-point k-mesh for the density of states): 37 s on 4 vCPUs (Intel Xeon).", "Our DFT code, r²SCAN+SOC single point with density of states (10 atoms, 100 k-points, 800-point k-mesh for the density of states): 19 s on 16 vCPUs (AMD EPYC).", "Together these used 20 vCPU-minutes."]}}